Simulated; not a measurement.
{"formula": "Mg14FeCrO16", "space_group": "Pmmm", "property": "infrared spectrum", "method": {"name": "r²SCAN+U (U = 2.5 eV on Fe and 1 eV on Cr), from the harmonic vibrations at Γ and the Born charges, with those charges from Berry phases, and with the electronic permittivity in HSE06", "program": "dft", "known_error": "In our tests of r²SCAN on 200 measured infrared and Raman lines of 41 crystals, half of the frequencies were within 1.6% and nine in ten within 7%, soft ones worst, but no intensity was compared with a measurement; none of those tests was on a magnet."}, "notes": ["In our tests HSE06's electronic permittivity was 5% below the measured one in MnO, and 7 to 25% below PBEsol+U's in four oxides.", "By symmetry, the optical modes are 12Ag + 6B1g + 6B2g + 12B3g, seen in Raman spectra alone; 19B1u + 19B2u + 17B3u, seen in infrared spectra alone; and 2Au, seen in neither.", "Only a few kinds of bond are examined in naming a mode's motion, so it may also stretch others.", "The lines are at their harmonic, transverse frequencies. Stability away from Γ wasn't calculated. Intensities are areas, averaged over directions and for a mole of the formula as it's written. A relative one has the largest as 100, and is null where symmetry forbids the line. Brackets give the direction of the field that is absorbed. Only the main shares of the kinetic energy are given.", "The remaining notes are on the crystal's structure and ground state.", "In our tests on oxides, the gap in r²SCAN with a U missed measured ones by 0.5 eV on average, and was about as often too wide as too narrow.", "r²SCAN+U can choose the wrong magnetic order, or give one to a crystal that really has none."], "caution": "Some of these results are doubtful; see the notes after them.", "values": {"infrared_active_lines": 55, "strongest_line_cm-1": 404, "its_intensity_km_per_mol": 5605, "total_intensity_km_per_mol": 19372, "highest_polar_longitudinal_frequency_cm-1": 711, "lines": [{"frequency_cm-1": 169, "symmetry": "B3u (∥ a)", "relative_intensity": 0, "raman_active": false, "kinetic_energy": "Fe 55%, Mg 23%, O 16%"}, {"frequency_cm-1": 175, "symmetry": "B2u (∥ b)", "relative_intensity": 0, "raman_active": false, "kinetic_energy": "Mg 30%, Fe 26%, O 22%"}, {"frequency_cm-1": 182, "symmetry": "B1u (∥ c)", "relative_intensity": 0, "raman_active": false, "kinetic_energy": "Fe 42%, Cr 23%, Mg 22%"}, {"frequency_cm-1": 182, "symmetry": "B3u (∥ a)", "relative_intensity": 0, "raman_active": false, "kinetic_energy": "Cr 50%, O 18%, Mg 16%"}, {"frequency_cm-1": 204, "symmetry": "B3g", "relative_intensity": null, "raman_active": true, "kinetic_energy": "Mg 72%, O 28%"}, {"frequency_cm-1": 207, "symmetry": "B2g", "relative_intensity": null, "raman_active": true, "kinetic_energy": "Mg 69%, O 31%"}, {"frequency_cm-1": 208, "symmetry": "B3g", "relative_intensity": null, "raman_active": true, "kinetic_energy": "Mg 72%, O 28%"}, {"frequency_cm-1": 217, "symmetry": "B1g", "relative_intensity": null, "raman_active": true, "kinetic_energy": "Mg 70%, O 30%"}, {"frequency_cm-1": 228, "symmetry": "B1u (∥ c)", "relative_intensity": 0, "raman_active": false, "kinetic_energy": "Cr 47%, Fe 25%, Mg 21%"}, {"frequency_cm-1": 232, "symmetry": "B2u (∥ b)", "relative_intensity": 0, "raman_active": false, "kinetic_energy": "Mg 42%, Fe 34%, Cr 17%"}, {"frequency_cm-1": 242, "symmetry": "B1u (∥ c)", "relative_intensity": 0, "raman_active": false, "kinetic_energy": "Mg 66%, O 17%"}, {"frequency_cm-1": 245, "symmetry": "B3g", "relative_intensity": null, "raman_active": true, "kinetic_energy": "Mg 88%"}, {"frequency_cm-1": 256, "symmetry": "Ag", "relative_intensity": null, "raman_active": true, "kinetic_energy": "Mg 97%"}, {"frequency_cm-1": 256, "symmetry": "B3u (∥ a)", "relative_intensity": 0, "raman_active": false, "kinetic_energy": "Mg 62%, O 24%"}, {"frequency_cm-1": 269, "symmetry": "B3u (∥ a)", "relative_intensity": 0, "raman_active": false, "kinetic_energy": "Mg 68%, O 20%"}, {"frequency_cm-1": 269, "symmetry": "B2u (∥ b)", "relative_intensity": 0, "raman_active": false, "kinetic_energy": "Mg 71%, O 19%"}, {"frequency_cm-1": 278, "symmetry": "B1u (∥ c)", "relative_intensity": 0, "raman_active": false, "kinetic_energy": "Mg 90%"}, {"frequency_cm-1": 287, "symmetry": "B2u (∥ b)", "relative_intensity": 0, "raman_active": false, "kinetic_energy": "Mg 66%, O 18%"}, {"frequency_cm-1": 289, "symmetry": "B1u (∥ c)", "relative_intensity": 2, "raman_active": false, "kinetic_energy": "Mg 65%, O 35%"}, {"frequency_cm-1": 291, "symmetry": "B3u (∥ a)", "relative_intensity": 0, "raman_active": false, "kinetic_energy": "Mg 79%, O 17%"}, {"frequency_cm-1": 293, "symmetry": "B2u (∥ b)", "relative_intensity": 0, "raman_active": false, "kinetic_energy": "Mg 61%, Cr 17%, O 15%"}, {"frequency_cm-1": 300, "symmetry": "Ag", "relative_intensity": null, "raman_active": true, "kinetic_energy": "Mg 71%, O 29%"}, {"frequency_cm-1": 307, "symmetry": "B2g", "relative_intensity": null, "raman_active": true, "kinetic_energy": "Mg 83%, O 17%"}, {"frequency_cm-1": 309, "symmetry": "B1u (∥ c)", "relative_intensity": 18, "raman_active": false, "kinetic_energy": "Mg 76%, O 17%"}, {"frequency_cm-1": 310, "symmetry": "B1g", "relative_intensity": null, "raman_active": true, "kinetic_energy": "Mg 84%, O 16%"}, {"frequency_cm-1": 317, "symmetry": "Ag", "relative_intensity": null, "raman_active": true, "kinetic_energy": "Mg 100%"}, {"frequency_cm-1": 326, "symmetry": "Au", "relative_intensity": null, "raman_active": false, "kinetic_energy": "Mg 88%"}, {"frequency_cm-1": 328, "symmetry": "Ag", "relative_intensity": null, "raman_active": true, "kinetic_energy": "Mg 72%, O 28%"}, {"frequency_cm-1": 331, "symmetry": "B2u (∥ b)", "relative_intensity": 0, "raman_active": false, "kinetic_energy": "Mg 75%, O 23%"}, {"frequency_cm-1": 332, "symmetry": "B1u (∥ c)", "relative_intensity": 0, "raman_active": false, "kinetic_energy": "O 87%", "motion": "stretches Mg–O"}, {"frequency_cm-1": 333, "symmetry": "B1u (∥ c)", "relative_intensity": 2, "raman_active": false, "kinetic_energy": "Mg 78%"}, {"frequency_cm-1": 337, "symmetry": "B3g", "relative_intensity": null, "raman_active": true, "kinetic_energy": "O 75%, Mg 25%", "motion": "stretches Mg–O"}, {"frequency_cm-1": 342, "symmetry": "Ag", "relative_intensity": null, "raman_active": true, "kinetic_energy": "Mg 99%"}, {"frequency_cm-1": 349, "symmetry": "B2u (∥ b)", "relative_intensity": 0, "raman_active": false, "kinetic_energy": "O 56%, Mg 41%"}, {"frequency_cm-1": 350, "symmetry": "B3g", "relative_intensity": null, "raman_active": true, "kinetic_energy": "Mg 86%"}, {"frequency_cm-1": 351, "symmetry": "B3u (∥ a)", "relative_intensity": 2, "raman_active": false, "kinetic_energy": "Mg 82%"}, {"frequency_cm-1": 354, "symmetry": "B1u (∥ c)", "relative_intensity": 75, "raman_active": false, "kinetic_energy": "O 54%, Mg 46%", "motion": "stretches Mg–O"}, {"frequency_cm-1": 356, "symmetry": "B2u (∥ b)", "relative_intensity": 3, "raman_active": false, "kinetic_energy": "Mg 62%, O 30%"}, {"frequency_cm-1": 363, "symmetry": "B3g", "relative_intensity": null, "raman_active": true, "kinetic_energy": "O 69%, Mg 31%", "motion": "stretches Mg–O"}, {"frequency_cm-1": 364, "symmetry": "B3u (∥ a)", "relative_intensity": 0, "raman_active": false, "kinetic_energy": "Mg 93%"}, {"frequency_cm-1": 374, "symmetry": "B1g", "relative_intensity": null, "raman_active": true, "kinetic_energy": "Mg 97%"}, {"frequency_cm-1": 374, "symmetry": "B2g", "relative_intensity": null, "raman_active": true, "kinetic_energy": "Mg 97%"}, {"frequency_cm-1": 375, "symmetry": "B1u (∥ c)", "relative_intensity": 1, "raman_active": false, "kinetic_energy": "O 94%", "motion": "stretches Mg–O"}, {"frequency_cm-1": 375, "symmetry": "B3g", "relative_intensity": null, "raman_active": true, "kinetic_energy": "Mg 98%"}, {"frequency_cm-1": 381, "symmetry": "B2u (∥ b)", "relative_intensity": 3, "raman_active": false, "kinetic_energy": "Mg 68%, O 29%"}, {"frequency_cm-1": 389, "symmetry": "B1u (∥ c)", "relative_intensity": 1, "raman_active": false, "kinetic_energy": "Mg 74%, O 25%", "motion": "stretches Mg–O"}, {"frequency_cm-1": 391, "symmetry": "B1u (∥ c)", "relative_intensity": 0, "raman_active": false, "kinetic_energy": "Mg 56%, O 41%"}, {"frequency_cm-1": 396, "symmetry": "Ag", "relative_intensity": null, "raman_active": true, "kinetic_energy": "O 86%"}, {"frequency_cm-1": 398, "symmetry": "B3g", "relative_intensity": null, "raman_active": true, "kinetic_energy": "Mg 59%, O 41%", "motion": "stretches Mg–O"}, {"frequency_cm-1": 399, "symmetry": "B2u (∥ b)", "relative_intensity": 93, "raman_active": false, "kinetic_energy": "O 58%, Mg 42%", "motion": "stretches Mg–O"}, {"frequency_cm-1": 404, "symmetry": "B3u (∥ a)", "relative_intensity": 100, "raman_active": false, "kinetic_energy": "O 59%, Mg 41%", "motion": "stretches Mg–O"}, {"frequency_cm-1": 407, "symmetry": "Ag", "relative_intensity": null, "raman_active": true, "kinetic_energy": "Mg 70%, O 30%"}, {"frequency_cm-1": 407, "symmetry": "B1u (∥ c)", "relative_intensity": 0, "raman_active": false, "kinetic_energy": "O 64%, Mg 35%", "motion": "stretches Mg–O"}, {"frequency_cm-1": 412, "symmetry": "B3g", "relative_intensity": null, "raman_active": true, "kinetic_energy": "O 68%, Mg 32%", "motion": "stretches Mg–O"}, {"frequency_cm-1": 415, "symmetry": "B2u (∥ b)", "relative_intensity": 0, "raman_active": false, "kinetic_energy": "Mg 93%"}, {"frequency_cm-1": 416, "symmetry": "B3u (∥ a)", "relative_intensity": 0, "raman_active": false, "kinetic_energy": "Mg 66%, O 32%"}, {"frequency_cm-1": 421, "symmetry": "B2g", "relative_intensity": null, "raman_active": true, "kinetic_energy": "O 69%, Mg 31%", "motion": "stretches Mg–O"}, {"frequency_cm-1": 422, "symmetry": "B3u (∥ a)", "relative_intensity": 5, "raman_active": false, "kinetic_energy": "Mg 56%, O 43%", "motion": "stretches Mg–O"}, {"frequency_cm-1": 427, "symmetry": "B2u (∥ b)", "relative_intensity": 0, "raman_active": false, "kinetic_energy": "O 85%", "motion": "stretches Mg–O"}, {"frequency_cm-1": 430, "symmetry": "B1g", "relative_intensity": null, "raman_active": true, "kinetic_energy": "O 69%, Mg 31%", "motion": "stretches Mg–O"}, {"frequency_cm-1": 432, "symmetry": "B1u (∥ c)", "relative_intensity": 0, "raman_active": false, "kinetic_energy": "O 94%", "motion": "stretches Mg–O"}, {"frequency_cm-1": 435, "symmetry": "B3u (∥ a)", "relative_intensity": 0, "raman_active": false, "kinetic_energy": "O 72%, Mg 28%", "motion": "stretches Mg–O"}, {"frequency_cm-1": 435, "symmetry": "B2u (∥ b)", "relative_intensity": 0, "raman_active": false, "kinetic_energy": "O 82%, Mg 18%", "motion": "stretches Mg–O"}, {"frequency_cm-1": 435, "symmetry": "Ag", "relative_intensity": null, "raman_active": true, "kinetic_energy": "O 98%"}, {"frequency_cm-1": 445, "symmetry": "B2u (∥ b)", "relative_intensity": 4, "raman_active": false, "kinetic_energy": "O 83%, Mg 17%", "motion": "stretches Mg–O"}, {"frequency_cm-1": 450, "symmetry": "B2g", "relative_intensity": null, "raman_active": true, "kinetic_energy": "O 83%, Mg 17%", "motion": "stretches Mg–O"}, {"frequency_cm-1": 451, "symmetry": "B1u (∥ c)", "relative_intensity": 3, "raman_active": false, "kinetic_energy": "O 81%, Mg 17%"}, {"frequency_cm-1": 451, "symmetry": "B3u (∥ a)", "relative_intensity": 2, "raman_active": false, "kinetic_energy": "O 81%, Mg 19%", "motion": "stretches Mg–O"}, {"frequency_cm-1": 456, "symmetry": "B3u (∥ a)", "relative_intensity": 0, "raman_active": false, "kinetic_energy": "O 87%", "motion": "stretches Mg–O"}, {"frequency_cm-1": 458, "symmetry": "B1g", "relative_intensity": null, "raman_active": true, "kinetic_energy": "O 84%, Mg 16%", "motion": "stretches Mg–O"}, {"frequency_cm-1": 463, "symmetry": "B3g", "relative_intensity": null, "raman_active": true, "kinetic_energy": "O 94%"}, {"frequency_cm-1": 468, "symmetry": "B2u (∥ b)", "relative_intensity": 3, "raman_active": false, "kinetic_energy": "O 88%", "motion": "stretches Mg–O"}, {"frequency_cm-1": 468, "symmetry": "Au", "relative_intensity": null, "raman_active": false, "kinetic_energy": "O 88%", "motion": "stretches Mg–O"}, {"frequency_cm-1": 471, "symmetry": "Ag", "relative_intensity": null, "raman_active": true, "kinetic_energy": "O 97%"}, {"frequency_cm-1": 486, "symmetry": "B3u (∥ a)", "relative_intensity": 0, "raman_active": false, "kinetic_energy": "O 91%", "motion": "stretches Mg–O"}, {"frequency_cm-1": 495, "symmetry": "B3g", "relative_intensity": null, "raman_active": true, "kinetic_energy": "O 98%", "motion": "stretches Mg–O"}, {"frequency_cm-1": 498, "symmetry": "B1u (∥ c)", "relative_intensity": 0, "raman_active": false, "kinetic_energy": "O 87%"}, {"frequency_cm-1": 499, "symmetry": "B1g", "relative_intensity": null, "raman_active": true, "kinetic_energy": "O 97%", "motion": "stretches Mg–O"}, {"frequency_cm-1": 499, "symmetry": "B2g", "relative_intensity": null, "raman_active": true, "kinetic_energy": "O 97%", "motion": "stretches Mg–O"}, {"frequency_cm-1": 503, "symmetry": "B3u (∥ a)", "relative_intensity": 0, "raman_active": false, "kinetic_energy": "O 97%", "motion": "stretches Mg–O"}, {"frequency_cm-1": 508, "symmetry": "B2u (∥ b)", "relative_intensity": 4, "raman_active": false, "kinetic_energy": "O 93%"}, {"frequency_cm-1": 515, "symmetry": "B3u (∥ a)", "relative_intensity": 4, "raman_active": false, "kinetic_energy": "O 91%", "motion": "stretches Cr–O"}, {"frequency_cm-1": 535, "symmetry": "B1u (∥ c)", "relative_intensity": 8, "raman_active": false, "kinetic_energy": "O 79%, Mg 21%", "motion": "stretches Mg–O"}, {"frequency_cm-1": 544, "symmetry": "B2u (∥ b)", "relative_intensity": 0, "raman_active": false, "kinetic_energy": "O 98%"}, {"frequency_cm-1": 550, "symmetry": "B3u (∥ a)", "relative_intensity": 1, "raman_active": false, "kinetic_energy": "O 99%"}, {"frequency_cm-1": 555, "symmetry": "B2u (∥ b)", "relative_intensity": 2, "raman_active": false, "kinetic_energy": "O 83%"}, {"frequency_cm-1": 570, "symmetry": "B1u (∥ c)", "relative_intensity": 0, "raman_active": false, "kinetic_energy": "O 75%, Mg 24%"}, {"frequency_cm-1": 571, "symmetry": "B3g", "relative_intensity": null, "raman_active": true, "kinetic_energy": "O 70%, Mg 30%"}, {"frequency_cm-1": 591, "symmetry": "B1u (∥ c)", "relative_intensity": 2, "raman_active": false, "kinetic_energy": "O 72%, Mg 26%"}, {"frequency_cm-1": 602, "symmetry": "Ag", "relative_intensity": null, "raman_active": true, "kinetic_energy": "O 78%, Mg 22%"}, {"frequency_cm-1": 608, "symmetry": "B2u (∥ b)", "relative_intensity": 0, "raman_active": false, "kinetic_energy": "O 69%, Mg 30%"}, {"frequency_cm-1": 620, "symmetry": "Ag", "relative_intensity": null, "raman_active": true, "kinetic_energy": "O 74%, Mg 26%"}, {"frequency_cm-1": 634, "symmetry": "Ag", "relative_intensity": null, "raman_active": true, "kinetic_energy": "O 75%, Mg 25%"}]}, "structure": {"cell": {"a": 4.196, "b": 8.417, "c": 8.572}, "sites": [["Mg", "1a", 0, 0, 0], ["Mg", "1e", 0, 0.5, 0], ["Mg", "2o", 0.5, 0.2503, 0], ["Mg", "2p", 0.5, 0.2521, 0.5], ["Mg", "2s", 0.5, 0, 0.2469], ["Mg", "2t", 0.5, 0.5, 0.2457], ["Mg", "4u", 0, 0.2511, 0.2476], ["Fe", "1c", 0, 0, 0.5], ["Cr", "1g", 0, 0.5, 0.5], ["O", "1b", 0.5, 0, 0], ["O", "1d", 0.5, 0, 0.5], ["O", "1f", 0.5, 0.5, 0], ["O", "1h", 0.5, 0.5, 0.5], ["O", "2m", 0, 0.2474, 0], ["O", "2n", 0, 0.2562, 0.5], ["O", "2q", 0, 0, 0.2452], ["O", "2r", 0, 0.5, 0.2346], ["O", "4v", 0.5, 0.2495, 0.2515]], "relaxed_in": "r²SCAN+U (U = 2.5 eV on Fe and 1 eV on Cr)", "starting_structure": "a calculated one from the Materials Project"}, "ground_state": {"method": "r²SCAN+U", "program": "dft", "energy_above_hull_meV_per_atom": 58, "magnetic_order": "antiferromagnetic"}, "notes_on_the_results": {"notes": ["The second strongest line, at 399 cm⁻¹, is 93% as strong as the strongest, so a small error could make them change places.", "The Born charges, as means over directions and each element's atoms, are 2.01 for Mg, 2.20 for Fe, 2.03 for Cr and −2.02 for O. A line's dipole needn't follow from the mean Born charges, since their principal values run from −2.69 to −1.62 for O.", "The remaining notes are on the crystal's structure and ground state.", "The lowest calculated mixture of competing phases rests on the fitted energy of Fe, with which that metal's compounds are usually off by 0.1 eV for each of its atoms, and seldom by over 0.3. Alloys and other metal-rich compounds of Fe are left out in r²SCAN+U, and one of them might lower the mixture."]}, "run_times": {"this_property": ["r²SCAN+U finite-difference Γ-point phonons with their ground state (64 atoms, 36 k-points, spin-polarised): 1.8 h on 16 vCPUs (Intel Xeon).", "r²SCAN+U single point with Berry-phase polarisation, 49 runs (64 atoms, 5×5×5 k-mesh, spin-polarised): 78 s to 19 min each on 16 vCPUs, summing to 6.2 h.", "HSE06 single point, with its SCF unconverged (64 atoms, 3×3×3 k-mesh, spin-polarised): 12 min on 16 vCPUs (Intel Xeon).", "HSE06 single point (64 atoms, 3×3×3 k-mesh, spin-polarised): 3.4 h on 16 vCPUs (Intel Xeon).", "HSE06 DFPT permittivity and Born charges with their ground state (64 atoms, 3×3×3 k-mesh, further k-points of its own for the field's response, spin-polarised): 69 min on 32 vCPUs (Intel Xeon).", "Together these used 223 vCPU-hours."]}}